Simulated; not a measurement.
{"formula": "Li2UI6", "space_group": "P-31m", "property": "effective masses", "method": {"name": "r²SCAN+rVV10 without spin–orbit coupling or phonons, as the bare bands' conductivity masses, averaged over each edge's carriers at 300 K", "program": "The DFT code and BoltzTraP2 26.3.1"}, "notes": ["A carrier's mass is the harmonic mean over directions.", "The distance to the next band is the least at one k-point, among the states within 0.1 eV of the edge.", "The masses are averaged over magnetic domains.", "The moments are held in their order, which a real crystal may have lost at 300 K. Another order, even of nearly the same energy, can halve or double a heavy mass.", "In reality an actinide's 5f bands are much changed by spin–orbit coupling and by correlation, which are left out, so the figures for any edge that is made of them are only a rough guide.", "The remaining notes are on the crystal's structure and ground state.", "A partly filled 5f shell has several states in r²SCAN, and a calculation can end in one that is up to 0.1 eV per atom above the lowest, with another gap and another ranking of the magnetic orders.", "The ground state's moments on uranium are the spins alone, without the orbital moments that spin–orbit coupling brings. The real moments on uranium, and their order, may be quite different, or they may vanish.", "r²SCAN puts the filled 5f levels of uranium too high and the empty ones too low, so the real gap may be much wider than r²SCAN's, as it was by 1.5 to 2 eV in our tests of three dioxides.", "The ground state's two gaps alone don't show whether spin–orbit coupling has inverted the bands.", "With spin–orbit coupling a gap in r²SCAN+rVV10 is usually too narrow, unless the bands are inverted, so it needn't be nearer the real one than the gap without.", "r²SCAN+rVV10 can choose the wrong magnetic order, or give one to a crystal that really has none."], "caution": "Some of these results are doubtful; see the notes after them.", "values": {"electron_mass_mₑ": 14, "electron_masses_by_direction_mₑ": {"in the ab plane": 11, "along c": 29}, "electron_density_of_states_mass_mₑ": 12, "effective_density_of_conduction_states_at_300_K_per_cm3": 1e+21, "distance_to_the_next_conduction_band_of_its_spin_eV": 0.0, "hole_mass_mₑ": 13, "hole_masses_by_direction_mₑ": {"in the ab plane": 11, "along c": 16}, "hole_density_of_states_mass_mₑ": 11, "effective_density_of_valence_states_at_300_K_per_cm3": 8.6e+20, "distance_to_the_next_valence_band_of_its_spin_eV": 0.0}, "structure": {"cell": {"a": 7.367, "c": 6.913}, "sites": [["Li", "2c", "1/3", "2/3", 0], ["U", "1a", 0, 0, 0], ["I", "6k", 0.3354, 0, 0.2496]], "relaxed_in": "r²SCAN+rVV10", "starting_structure": "a calculated one from the Alexandria database"}, "ground_state": {"method": "r²SCAN+rVV10", "program": "dft", "energy_above_hull_meV_per_atom": 0, "magnetic_order": "antiferromagnetic", "kind_of_order_is_decided_in_this_method": false}, "notes_on_the_results": {"notes": ["The gap of these bands, 0.96 eV, is well under HSE06's, 2.57, so their edges may be other states than the real ones, or have other shapes.", "The magnetic cell is twice as large as the crystal's primitive cell. That folds the bands, so the next band can be the same one, brought from another wavevector.", "The remaining notes are on the crystal's structure and ground state.", "The magnetic order is undecided, since the states that were compared may fill their orbitals differently.", "In its magnetic order, a distortion strains the crystal by up to 0.3% and shifts atoms by up to 0.01 Å, which is averaged out in the structure that is given."], "on_the_method": {"known_error": "We have no test on magnets or on bands as narrow as its electrons' and holes', whose masses depend strongly on the functional, and whose real carriers often hop as small polarons."}}, "run_times": {"this_property": ["r²SCAN+rVV10 single point with band energies, 5 runs (18 atoms, 192 k-points, spin-polarised): from 99 s (bands at 34 k-points) to 4.1 min (bands at 320 k-points) on 16 vCPUs (Intel Xeon), summing to 14 min.", "BoltzTraP2, band interpolation and Boltzmann transport (18 atoms, 8 bands, 229 irreducible k-points): 3 s on 4 vCPUs (AMD EPYC).", "Together these used 3.6 vCPU-hours."]}}